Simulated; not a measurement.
{"formula": "BaNbO3", "space_group": "P6_3/mmc", "property": "surface energy and band edges", "of": {"face": "(0 0 0 1)", "terminations": ["half a plane of Nb, with BaO3 at 1.12 Å beneath it as cut", "half a plane of Nb, with BaO3 at 1.24 Å beneath it as cut"]}, "method": {"name": "r²SCAN on a slab", "program": "dft"}, "notes": ["The cut leaves half of one plane on each side, and a face that ends in a whole plane can have very different values.", "The cut breaks 19.4 Ba–O (2.92 to 2.96 Å), 9.7 Nb–O (2.06 Å) and 1.6 Nb–Nb (2.47 Å) bonds per nm², for the two new faces together.", "The slab's two sides differ, so its energy and stress are their means, and any pair of numbers is in the order of the terminations.", "The slab is bare and stoichiometric. A learned potential (PET-OMat) chose its cut and starting positions, from which r²SCAN relaxed it, with its middle held."], "caution": "Some of these results are doubtful; see the notes after them.", "values": {"mean_surface_energy_J_per_m2": null, "ionisation_energy_eV": null, "electron_affinity_eV": null}, "structure": {"cell": {"a": 5.976, "c": 9.415}, "sites": [["Ba", "2a", 0, 0, 0], ["Ba", "2c", "1/3", "2/3", 0.25], ["Nb", "4f", "1/3", "2/3", 0.6188], ["O", "6g", 0.5, 0, 0], ["O", "6h", 0.8264, 0.6528, 0.25]], "relaxed_in": "r²SCAN", "starting_structure": "a calculated one from the Open Quantum Materials Database", "slab": {"atoms": 120, "thickness_A": 28.2, "surface_cell": {"a": 5.98, "b": 10.35, "gamma": 90.0}}}, "ground_state": {"method": "r²SCAN", "program": "dft", "energy_above_hull_meV_per_atom": 79, "magnetic_order": "none"}, "notes_on_the_results": {"notes": ["Those differ slightly, which adds to the error of any difference between the runs, and can by itself fail a check.", "More than 3.5 Å below the face, neighbouring atoms move 0.5 Å against each other as the slab relaxes, so it may no longer be a piece of this crystal. So its figures are unreliable, and none is given as a value.", "The remaining notes are on the crystal's structure and ground state.", "The crystal lies 79 meV per atom above another structure of this formula, one from the Materials Project in space group Pm-3m.", "In r²SCAN, a gap as narrow as this crystal's is often half the real one, or less."], "on_the_method": {"known_error": "None applies, since it gives no value."}}, "run_times": {"this_property": ["The learned potential PET-OMat, first guess at the structure, which DFT may not use (20 atoms): 8 s on 4 vCPUs (Intel Xeon).", "The learned potential PET-OMat, screening and relaxations of candidate slabs, 4 runs: from 84 s (at most 128 atoms, 1 face) to 9.9 min (at most 128 atoms, 13 faces) on 16 vCPUs (AMD EPYC), summing to 20 min.", "r²SCAN single point, 18 runs: from 13 s (60 atoms, 6 k-points, cell with vacuum) to 18 min (120 atoms, 60 k-points, cell with vacuum) on 16 vCPUs, summing to 70 min.", "r²SCAN single point, 4 runs: from 23 s (20 atoms, 100 k-points) to 65 s (20 atoms, 120 k-points) on 4 vCPUs (Intel Xeon), summing to 2.8 min.", "r²SCAN relaxation in a fixed cell, 7 runs (cell with vacuum): from 47 s (40 atoms, 12 k-points, 7 steps) to 21 min (120 atoms, 28 k-points, 10 steps) on 16 vCPUs, summing to 37 min.", "r²SCAN single point with band energies, 2 runs (15 k-points, cell with vacuum): 2.1 min (60 atoms, bands at 18 k-points) and 6.2 min (100 atoms, bands at 22 k-points) on 16 vCPUs (Intel Xeon).", "r²SCAN single point with band energies (20 atoms, 75 k-points, bands at 1 k-point): 13 s on 4 vCPUs (Intel Xeon).", "HSE06 single point, 3 runs: from 21 s (20 atoms, 75 k-points) to 6.1 min (60 atoms, 6 k-points, cell with vacuum) on 16 vCPUs (Intel Xeon), summing to 7.8 min.", "HSE06 single point (20 atoms, 75 k-points): 47 s on 16 vCPUs (AMD EPYC).", "HSE06 single point with band energies (20 atoms, 75 k-points, bands at 3 k-points): 84 s on 16 vCPUs (AMD EPYC).", "Together these used 39 vCPU-hours.", "These runs were for 5 cuts of its faces together."]}}